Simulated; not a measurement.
{"formula": "CaSiO3", "space_group": "C2/c", "property": "point defect", "of": {"defect": "P on Si's site", "site": ["Si", "8f", 0.2066, 0.4615, 0.1249]}, "method": {"name": "HSE06 supercell at one k-point, with the atoms held where r²SCAN left them after a search in PBEsol, and corrected for its size", "program": "VASP 6.6.1, with our DFT code for the band gap and the permittivities, and pydefect 0.10.1 for the correction", "known_error": "Twenty donors' levels were 0.13 eV from measured ones on average, but the eight deeper than 0.1 eV were 0.3 off and the worst 1.2."}, "notes": ["Only the nearest neighbours are listed, so longer bonds may be left out.", "The remaining notes are on the crystal's structure and ground state.", "A real form can lie above another if it is made at high pressure or temperature. DFT can also misrank two forms, as r²SCAN puts rutile above anatase, and hcp Co above bcc.", "The gap in r²SCAN is typically 20 to 30% too narrow, by our tests."], "caution": "Some of these results are doubtful; see the notes after them.", "values": {"host_band_gap_eV": 6.54, "stable_charges": [1, -1], "transition_levels": [{"charges": "+1/-1", "above_valence_band_eV": 4.86, "below_conduction_band_eV": 1.68}]}, "structure": {"cell": {"a": 6.826, "b": 11.846, "c": 19.59, "beta": 90.65}, "sites": [["Ca", "4a", 0, 0, 0], ["Ca", "4e", 0, 0.0045, 0.25], ["Ca", "4e", 0, 0.3288, 0.25], ["Ca", "4e", 0, 0.6578, 0.25], ["Ca", "8f", 0.0111, 0.3355, 0.5004], ["Si", "8f", 0.0933, 0.1703, 0.6279], ["Si", "8f", 0.2016, 0.2027, 0.1222], ["Si", "8f", 0.2066, 0.4615, 0.1249], ["O", "8f", 0.0517, 0.0574, 0.8739], ["O", "8f", 0.0561, 0.2815, 0.8748], ["O", "8f", 0.1096, 0.3327, 0.1237], ["O", "8f", 0.1452, 0.1491, 0.1936], ["O", "8f", 0.1523, 0.1546, 0.0479], ["O", "8f", 0.1547, 0.4876, 0.6974], ["O", "8f", 0.1581, 0.4849, 0.5524], ["O", "8f", 0.1911, 0.1721, 0.7022], ["O", "8f", 0.2009, 0.1703, 0.5565]], "relaxed_in": "r²SCAN", "starting_structure": "a measured one from the Crystallography Open Database"}, "ground_state": {"method": "r²SCAN", "program": "our DFT code", "energy_above_hull_meV_per_atom": 17, "magnetic_order": "none"}, "notes_on_the_results": {"notes": ["Charges from +1 to −1 were calculated, in a supercell of 180 atoms whose images lie 11.8 Å apart. There, at one mean-value k-point, away from Γ, VASP relaxed 14 defect structures with PBEsol, and then, with r²SCAN, the best at each charge that the defect held. A relaxation stops, often at its first step in the second functional, once it is predicted to gain under 4 meV more in the first or 8 meV in the second, and that gain is counted. One that runs out of steps may have up to 50 meV left. The size correction (after Kumagai and Oba) uses a static permittivity of 7.6 to 10.1 by axis. Of three sites it is on the one that is lowest at a charge of +1, by 0.06 and 0.06 eV in PBEsol. Its other charges were started only there, and on another site its levels may differ.", "VASP then ran HSE06 on four of the defect's structures and on the perfect cell, with the atoms held. Those are the states that were stable in r²SCAN or might become so, and the hybrid hasn't tested any other charge. The valence-band top is the perfect cell's highest level, moved by r²SCAN's step from its k-point to the true top, and the gap of 6.5 eV is HSE06's by our DFT code.", "As the Fermi level rises through the gap, the defect's charge goes from +1 to −1. (+1/−1) lies 4.86 eV above the valence-band top and 1.68 eV below the conduction-band bottom. It takes more than one electron at once (negative U), and there the charge 0 lies 1.38 eV higher.", "Counting from the valence-band top, the study from r²SCAN's energies, in the same gap, has (+1/−1) at 4.77 eV.", "At a charge of +1, it has 4 O at 1.49 to 1.58 Å, where Si had 4 O at 1.59 to 1.66 Å. At a charge of −1, it has 3 O at 1.57 to 1.71 Å, where Si had 4 O at 1.59 to 1.66 Å (of which 1 O is now 3.22 Å away), and lies 1.1 Å off the site.", "At a charge of +1 at least one starting structure didn't settle, or rearranged the whole cell, and is left out.", "HSE06 often makes so wide a gap too narrow, by a few tenths of an eV or, in the widest, by over 2 eV, so levels may lie further from one edge or both than is given, and one just inside the true gap may be missed.", "The remaining notes are on the crystal's structure and ground state.", "The crystal lies 17 meV per atom above another structure of this formula, a measured one (COD 9005777) in space group P-1."]}, "run_times": {"this_property": ["Our DFT code, r²SCAN single point (60 atoms, 12 k-points): 9 s on 16 vCPUs (AMD EPYC).", "Our DFT code, HSE06 single point (60 atoms, 9 k-points): 1.7 min on 32 vCPUs (AMD EPYC).", "Our DFT code, r²SCAN single point with band energies (60 atoms, 30 k-points, bands at 4 k-points): 29 s on 16 vCPUs (AMD EPYC).", "Our DFT code, r²SCAN DFPT Γ-point phonons, permittivity and Born charges with their ground state (60 atoms, 12 k-points, further k-points of its own for the field's response): 4.5 min on 16 vCPUs (AMD EPYC).", "pydefect, finite-size charge corrections, 22 runs: 2 to 5 s each on 4 vCPUs (AMD EPYC), summing to 78 s.", "Its runs, timed or not, include those on the perfect crystal, and the semilocal search for the defect's structures."]}}